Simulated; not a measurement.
{"formula": "KNiCl3", "space_group": "P6_3cm", "property": "Bader charges", "method": {"name": "r²SCAN+U (U = 2.4 eV on Ni), with Bader's analysis of the density", "program": "our DFT code", "known_error": "In our tests on over 100 crystals, our DFT code's and VASP's mean charges of an element differed by 0.01 e in the median, and by about 0.3 e at most, in perchlorates, where our DFT code's match a calculation with all the electrons."}, "notes": ["A Bader charge is not an oxidation state: in a salt it's usually smaller, and in an alloy it also counts how the atoms share the space.", "Our own script averages the atoms' charges, and gives any maximum of the density on a bond between two like atoms of a non-metal or metalloid to those atoms.", "The remaining notes are on the crystal's structure and ground state.", "In our tests on five chlorides and bromides, the gap in r²SCAN with a U was up to 1.5 eV too narrow.", "r²SCAN+U can choose the wrong magnetic order, or give one to a crystal that really has none."], "caution": "The crystal's structure or ground state is in some doubt; see the notes after the results.", "values": {"mean_charges_e": {"K": 0.89, "Ni": 1.16, "Cl": -0.69}, "mean_basin_volumes_Å3": {"K": 22.3, "Ni": 10.0, "Cl": 29.5}}, "structure": {"cell": {"a": 11.813, "c": 5.988}, "sites": [["K", "6c", 0.3355, 0, 0], ["Ni", "2a", 0, 0, 0.1587], ["Ni", "4b", "1/3", "2/3", 0.3157], ["Cl", "6c", 0.1604, 0, 0.4058], ["Cl", "12d", 0.1737, 0.5056, 0.5677]], "relaxed_in": "r²SCAN+U (U = 2.4 eV on Ni)", "starting_structure": "a measured one from the Crystallography Open Database"}, "ground_state": {"method": "r²SCAN+U", "program": "our DFT code", "energy_above_hull_meV_per_atom": 0, "magnetic_order": "antiferromagnetic"}, "notes_on_the_results": {"notes": ["The remaining notes are on the crystal's structure and ground state.", "In rougher runs, whose k-points may differ, another magnetic order has nearly the lowest one's energy, and a gap in r²SCAN+U that is about 0.3 eV narrower."]}, "run_times": {"this_property": ["Our DFT code, r²SCAN+U single point with Bader charges (30 atoms, 112 k-points, spin-polarised): 2.0 min on 16 vCPUs (AMD EPYC)."]}}